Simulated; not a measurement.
{"formula": "Ba3PtO4", "space_group": "I4/mmm", "property": "effective masses", "method": {"name": "r²SCAN without spin–orbit coupling or phonons, as the bare bands' conductivity masses, averaged over each edge's carriers at 300 K", "program": "The DFT code and BoltzTraP2 26.3.1"}, "notes": ["A carrier's mass is the harmonic mean over directions.", "The distance to the next band is the least at one k-point, among the states within 0.1 eV of the edge.", "Spin–orbit coupling on its heavy atoms can change the masses markedly.", "Coordinates of k are in the reciprocal axes of the conventional cell.", "The remaining notes are on the crystal's structure and ground state.", "In our tests on compounds of Rh, Ir, Pd, Pt or Au with oxygen or a halogen, the gap in r²SCAN was typically 30 to 50% narrower than HSE06's, which may itself be too wide.", "With spin–orbit coupling a gap in r²SCAN is usually too narrow, so it needn't be nearer the real one than the gap without."], "caution": "Some of these results are doubtful; see the notes after them.", "structure": {"cell": {"a": 6.399, "c": 7.113}, "sites": [["Ba", "2a", 0, 0, 0], ["Ba", "4d", 0, 0.5, 0.25], ["Pt", "2b", 0, 0, 0.5], ["O", "8h", 0.2742, 0.2742, 0]], "relaxed_in": "r²SCAN", "starting_structure": "a calculated one from the Alexandria database"}, "values": {"electron_mass_mₑ": 0.69, "electron_masses_by_direction_mₑ": {"in the ab plane": 1.6, "along c": 0.32}, "electron_density_of_states_mass_mₑ": 3.0, "effective_density_of_conduction_states_at_300_K_per_cm3": 1.3e+20, "conduction_bottom_at": "zone-boundary point k = (0.5, 0, 0.5)", "distance_to_the_next_conduction_band_eV": 0.8, "hole_mass_mₑ": 4.6, "hole_masses_by_direction_mₑ": {"in the ab plane": 3.5, "along c": 12}, "hole_density_of_states_mass_mₑ": 12, "effective_density_of_valence_states_at_300_K_per_cm3": 9.8e+20, "valence_top_at": "zone-boundary point k = (0.5, 0.5, 0)", "distance_to_the_next_valence_band_eV": 0.21}, "ground_state": {"method": "r²SCAN", "program": "dft", "energy_above_hull_meV_per_atom": 44, "magnetic_order": "none"}, "notes_on_the_results": {"on_the_method": {"known_error": "We have no test on bands as narrow as its holes', whose masses depend strongly on the functional, and whose real carriers often hop as small polarons."}}, "run_times": {"this_property": ["r²SCAN single point with band energies, 2 runs (8 atoms, 4×4×4 k-mesh): 9 s (bands at 1 k-point) and 13 s (bands at 40 k-points) on 4 vCPUs (AMD EPYC).", "r²SCAN single point with band energies, 5 runs (8 atoms, 4×4×4 k-mesh): from 7 s to 13 s (both of those: bands at 320 k-points) on 16 vCPUs (AMD EPYC), summing to 49 s.", "BoltzTraP2, band interpolation and Boltzmann transport (8 atoms, 4 bands, 740 irreducible k-points): 22 s on 4 vCPUs (Intel Xeon).", "Together these used 16 vCPU-minutes."]}}